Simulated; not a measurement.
{"formula": "Ba2Bi2O2S3", "space_group": "C2/m", "property": "lattice thermal conductivity", "of": {"temperature_K": 300}, "method": {"name": "the phonons' Boltzmann equation with three-phonon, four-phonon and isotope scattering, and wave-like tunnelling between branches, on forces from r²SCAN+rVV10", "program": "The DFT code, phono3py 4.13 and FourPhonon 1.3, with our own scripts for the force constants", "known_error": "In our test of r²SCAN near 300 K on 44 crystals that are bonded in three dimensions, it lay typically 13% above single crystals' measured values and 50% above polycrystals', and one in ten was off by a factor of 2."}, "notes": ["The crystal is taken as perfectly ordered, and any mixing of its elements on one kind of site, as in a solid solution, would usually lower the conductivity, and greatly if their masses differ widely.", "The conductivity is a mean over directions, for the perfect lattice as it is at 0 K, whether or not that survives to this temperature.", "The force constants were fitted to the forces in 158 randomly displaced supercells, with Born charges found by perturbation theory with r²SCAN.", "The strongest bonds set the cubic forces' share, which says little of a loosely held atom.", "The carriers' medians are weighted by the heat that each mode carries, and that of the free path needn't be the product of the other two. These medians follow whichever modes still carry the heat, so more scattering can raise them.", "The carriers' speed along a direction is only its part that way, and the figures that name no direction are of the mean.", "Branches are counted from the lowest at each wavevector.", "The phonons' mesh has 1,050 wavevectors, and a listed mode's share of the heat is that of all its equivalent wavevectors together. The modes nearest Γ also stand for the longer waves that the mesh misses, so their shares, and those of the lowest frequencies, depend on the mesh.", "Tunnelling between branches is in the conductivity, and is left out of the shares of the heat and of the medians.", "Wavevectors q are in the reciprocal axes of the conventional cell.", "The vibrations are calculated without spin–orbit coupling, which can shift them with such heavy atoms.", "The remaining notes are on the crystal's structure and ground state.", "Without spin–orbit coupling, the gap in r²SCAN+rVV10 of a compound of Pb, Bi or Po can be far wider than the real one, as it is in PbTe and Bi₂Te₃.", "With spin–orbit coupling a gap in r²SCAN+rVV10 is usually too narrow, so it needn't be nearer the real one than the gap without."], "values": {"conductivity_W_per_m_K": 1.9, "conductivity_by_axis_W_per_m_K": {"a": 1.4, "b": 2.9, "c": 1.2}, "principal_conductivities_W_per_m_K": [1.2, 1.6, 2.9], "isotopically_pure_conductivity_W_per_m_K": 1.9, "conductivity_in_100_nm_grains_W_per_m_K": 1.5, "conductivity_by_axis_within_one_100_nm_grain_W_per_m_K": {"a": 1.0, "b": 2.5, "c": 0.85}, "frequency_below_which_heat_is_carried_in_100_nm_grains_cm-1": {"50%": 56, "90%": 218}, "percent_of_heat_by_the_lowest_three_branches_in_100_nm_grains": 48, "lattice_thermal_diffusivity_mm2_per_s": 1.2, "isochoric_heat_capacity_MJ_per_m3_K": 1.56, "heat_carriers": {"median_free_path_nm": 11, "median_speed_km_per_s": 1.7, "median_lifetime_ps": 6.6, "percent_of_heat_capacity_that_carries_half_the_heat": 1.9}, "heat_carriers_along_the_best_direction": {"median_speed_km_per_s": 1.4, "median_lifetime_ps": 4.4, "percent_of_heat_capacity_that_carries_half_the_heat": 3.6}, "heat_carriers_along_the_worst_direction": {"median_speed_km_per_s": 1.2, "median_lifetime_ps": 15, "percent_of_heat_capacity_that_carries_half_the_heat": 0.35}, "frequency_below_which_heat_is_carried_cm-1": {"50%": 41, "90%": 168}, "percent_of_heat_by_frequency_cm-1": {"0 to 50": 57, "50 to 100": 23, "100 to 150": 8, "150 to 200": 3, "200 to 250": 2, "250 to 300": 1, "300 to 350": 4, "over 350": 2}, "percent_of_heat_by_branch": {"1": 21, "2": 20, "3": 18, "4": 7, "5": 4, "6": 3, "7 to 27": 28}, "modes_that_carry_the_most_heat": [{"branch": 3, "at": "q = (1/5, 0, −1/7)", "equivalent_wavevectors": 2, "frequency_cm-1": 18, "speed_km_per_s": 3.1, "lifetime_ps": 92, "percent_of_heat": 3.3}, {"branch": 1, "at": "q = (1/5, 0, 0)", "equivalent_wavevectors": 2, "frequency_cm-1": 12, "speed_km_per_s": 2.0, "lifetime_ps": 140, "percent_of_heat": 2.1}, {"branch": 2, "at": "q = (1/5, 1/15, 0)", "equivalent_wavevectors": 4, "frequency_cm-1": 17, "speed_km_per_s": 2.0, "lifetime_ps": 72, "percent_of_heat": 2.0}, {"branch": 3, "at": "q = (0, 0, 1/7)", "equivalent_wavevectors": 2, "frequency_cm-1": 22, "speed_km_per_s": 3.6, "lifetime_ps": 32, "percent_of_heat": 1.7}, {"branch": 3, "at": "q = (1/5, 0, 0)", "equivalent_wavevectors": 2, "frequency_cm-1": 24, "speed_km_per_s": 3.9, "lifetime_ps": 27, "percent_of_heat": 1.6}, {"branch": 1, "at": "q = (1/5, 1/15, −1/7)", "equivalent_wavevectors": 4, "frequency_cm-1": 14, "speed_km_per_s": 1.9, "lifetime_ps": 63, "percent_of_heat": 1.5}, {"branch": 2, "at": "q = (0, 1/15, 1/7)", "equivalent_wavevectors": 4, "frequency_cm-1": 18, "speed_km_per_s": 2.2, "lifetime_ps": 44, "percent_of_heat": 1.4}, {"branch": 1, "at": "q = (0, 1/15, 0)", "equivalent_wavevectors": 2, "frequency_cm-1": 9, "speed_km_per_s": 1.7, "lifetime_ps": 120, "percent_of_heat": 1.4}], "heat_capacity_weighted_anharmonic_linewidth_percent_of_frequency": 3.7, "cubic_forces_at_classical_thermal_displacements_percent_of_harmonic": 19, "four_phonon_percent_of_heat_carrying_phonons_scattering": 13, "tunnelling_percent_of_conductivity": 12}, "structure": {"cell": {"a": 13.59, "b": 4.06, "c": 9.697, "beta": 124.8}, "sites": [["Ba", "4i", 0.0911, 0, 0.3905], ["Bi", "4i", 0.3139, 0, 0.8697], ["O", "4i", 0.3147, 0, 0.6573], ["S", "2a", 0, 0, 0], ["S", "4i", 0.3581, 0, 0.2723]], "relaxed_in": "r²SCAN+rVV10", "starting_structure": "a calculated one, made by putting other elements into a structure from the Materials Project or the Crystallography Open Database and relaxing it with the learned potential PET-OMat"}, "ground_state": {"method": "r²SCAN+rVV10", "program": "dft", "energy_above_hull_meV_per_atom": 0, "magnetic_order": "none"}, "notes_on_the_results": {"notes": ["The direction of the lowest principal value lies 10° from c.", "The conductivity would be 15% higher without four-phonon scattering, and 1% lower in the relaxation-time approximation.", "Our own correction for the longest sound waves, which phono3py's mesh samples poorly, gives 10% of the conductivity.", "The grains' walls are taken to scatter every phonon. The conductivity in grains includes 0.22 W/(m K) of tunnelling, which was calculated again with the walls' scattering added to the modes' widths. The values by axis within one grain include tunnelling.", "Tunnelling isn't calculated again for the mean values without four-phonon scattering and with one isotope of each element, but is held at 0.22 W/(m K).", "By the fitted force constants, the lowest optical mode at Γ is 47 cm⁻¹, moving the atoms mostly along b, with 84% of its kinetic energy on Bi and 13% on Ba; and the lowest mode of the waves that double the cell, at q = (0, 0, 1/2), is 29 cm⁻¹, moving the atoms mostly along b, with 84% of its kinetic energy on Bi. Under 40 cm⁻¹ the fit can be off by tens of cm⁻¹, and can hide a weak instability. A mode can be low because its atoms are heavy, so these shares needn't show which atom is held most loosely.", "A separate calculation of its harmonic spectrum, by frozen waves, found no imaginary mode at its own wavevectors."]}, "run_times": {"this_property": ["Drawing of randomly displaced supercells: 2 s on 4 vCPUs (AMD EPYC).", "r²SCAN+rVV10 single point, 136 runs: from 6 s (27 atoms, 12 k-points) to 25 s (36 atoms, 12 k-points) on 16 vCPUs, summing to 24 min.", "r²SCAN+rVV10 single point, 26 runs (27 atoms): from 14 s to 20 s (both of those: 2×2×2 k-mesh) on 4 vCPUs (AMD EPYC), summing to 7.5 min.", "r²SCAN DFPT permittivity and Born charges with their ground state (9 atoms, 81 k-points, further k-points of its own for the field's response): 31 s on 16 vCPUs (AMD EPYC).", "phono3py and FourPhonon, phonon Boltzmann transport with three-phonon scattering and randomly sampled four-phonon processes, after a fit of force constants to given forces (9 atoms, 1,050 three-phonon q-points): 5.0 min on 16 vCPUs (AMD EPYC).", "Together these used 8.4 vCPU-hours."]}}